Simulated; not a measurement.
{"formula": "Pd6InBi", "space_group": "P4/mmm", "property": "plasma frequency and Fermi velocity", "method": {"name": "r²SCAN", "program": "The DFT code and BoltzTraP2 26.3.1", "known_error": "In our tests on 28 metals, its plasma frequencies missed the measured ones by 13% in the median and were mostly too high, most of all in the magnets Fe and FeSn, at 1.7 and 2.6 times the measured."}, "notes": ["BoltzTraP2 interpolated the bands from 369 irreducible k-points. The sums over the Fermi surface are at 300 K, without spin–orbit coupling. The plasma frequency is Drude's, unscreened. All electrons are taken to have one mean free path λ, which isn't calculated. Correlations that make electrons heavier are left out."], "structure": {"cell": {"a": 4.043, "c": 8.1}, "sites": [["Pd", "1a", 0, 0, 0], ["Pd", "1b", 0, 0, 0.5], ["Pd", "4i", 0, 0.5, 0.2443], ["In", "1c", 0.5, 0.5, 0], ["Bi", "1d", 0.5, 0.5, 0.5]], "relaxed_in": "r²SCAN", "starting_structure": "a calculated one from the Alexandria database"}, "values": {"plasma_frequency_eV": 2.56, "rms_fermi_velocity_1e5_m_per_s": 5.36, "resistivity_times_mean_free_path_1e-16_ohm_m2": 43.4, "lowest_plasma_frequency_eV": 2.46, "highest_plasma_frequency_eV": 2.6, "resistivity_times_mean_free_path_along_best_axis_1e-16_ohm_m2": 42.0, "resistivity_times_mean_free_path_along_worst_axis_1e-16_ohm_m2": 46.5}, "ground_state": {"method": "r²SCAN", "program": "dft", "energy_above_hull_meV_per_atom": 0, "magnetic_order": "none"}, "notes_on_the_results": {"notes": ["The plasma frequency is 2.60 eV in the ab plane and 2.46 along c, with a root mean square of 2.56. On their own k-mesh, these sums have 0.14 states per eV and atom at the Fermi level.", "The resistivity times λ is 42.0 × 10⁻¹⁶ Ω m² in the ab plane and 46.5 along c, with a harmonic mean of 43.4."]}, "run_times": {"this_property": ["r²SCAN single point with band energies, 2 runs (8 atoms, 384 k-points): 19 s (bands at 65 k-points) and 28 s (bands at 160 k-points) on 4 vCPUs (AMD EPYC).", "r²SCAN single point with band energies, 3 runs (8 atoms, 384 k-points): from 10 s (bands at 369 k-points) to 17 s (bands at 320 k-points) on 16 vCPUs (AMD EPYC), summing to 41 s.", "BoltzTraP2, band interpolation and Boltzmann transport, 3 runs (8 atoms): from 5 s (7 bands, 65 irreducible k-points) to 7 s (8 bands, 369 irreducible k-points) on 4 vCPUs (AMD EPYC), summing to 18 s.", "Together these used 15 vCPU-minutes."]}}